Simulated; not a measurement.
{"formula": "Hf2TiS6", "space_group": "C2/m", "property": "point defect", "of": {"defect": "Ti vacancy"}, "method": {"name": "HSE06 supercell at one k-point, with the atoms held where r²SCAN+rVV10 left them after a search in PBEsol, and corrected for its size", "program": "VASP 6.6.1, with our DFT code for the band gap and the permittivities, and pydefect 0.10.1 for the correction"}, "notes": ["Charges from +4 to −4 were calculated, in a supercell of 54 atoms whose images lie 10.7 Å apart. There, at one mean-value k-point, away from Γ, VASP relaxed 49 defect structures with PBEsol, and then, with r²SCAN+rVV10, the best at each charge that the defect held. A relaxation stops, often at its first step in the second functional, once it is predicted to gain under 4 meV more in the first or 8 meV in the second, and that gain is counted. One that runs out of steps may have up to 50 meV left. The size correction (after Kumagai and Oba) uses a static permittivity of 6 to over 200 by axis.", "Only the nearest neighbours are listed, so longer bonds may be left out."], "caution": "Some of these results are doubtful; see the notes after them.", "values": {"host_band_gap_eV": 1.31, "stable_charges": null, "transition_levels": [{"charges": "+4/+2", "above_valence_band_eV": null, "below_conduction_band_eV": null}, {"charges": "+2/0", "above_valence_band_eV": 0.51, "below_conduction_band_eV": 0.8}, {"charges": "0/-2", "above_valence_band_eV": 0.9, "below_conduction_band_eV": 0.41}, {"charges": "-2/-4", "above_valence_band_eV": null, "below_conduction_band_eV": null}]}, "structure": {"cell": {"a": 13.21, "b": 3.564, "c": 8.495, "beta": 105.65}, "sites": [["Hf", "4i", 0.3342, 0, 0.6719], ["Ti", "2a", 0, 0, 0], ["S", "4i", 0.0262, 0, 0.2949], ["S", "4i", 0.306, 0, 0.3623], ["S", "4i", 0.3689, 0, 0.9778]], "relaxed_in": "r²SCAN+rVV10", "starting_structure": "a calculated one from the Alexandria database"}, "ground_state": {"method": "r²SCAN+rVV10", "program": "our DFT code", "energy_above_hull_meV_per_atom": 14, "magnetic_order": "none"}, "notes_on_the_results": {"notes": ["VASP then ran HSE06 on nine of the defect's structures and on the perfect cell, with the atoms held. Those are the states that were stable in r²SCAN or might become so, and the hybrid hasn't tested any other charge. The valence-band top is the perfect cell's highest level, moved by r²SCAN's step from its k-point to the true top, and the gap of 1.3 eV is HSE06's by our DFT code. These values leave out spin–orbit coupling, which hardly changes the ground state's gap.", "The study in r²SCAN has these doubts. The charge +3 may be stable, since it gives way only to a state with a further hole in a wide orbital, which so small a cell favours. So its energy and levels aren't settled. A separate search, for the crystal's doping limits, found this defect lower, with a formation energy at the valence-band top of 6.34 eV at a charge of −4. So which charges are stable isn't settled, nor is any level or energy that this undercuts. With the Fermi level at the conduction-band bottom, Hf on Ti's site and a distant vacancy of Hf together cost 0.8 eV less, so there this vacancy may turn into such a pair. The hybrid ran only on its structures, so a level beside a charge of −4 isn't settled here either.", "A carrier that is widely spread in r²SCAN isn't shown to be localised in the hybrid. In so small a cell its exchange with itself and the size correction then make its level too deep, so that isn't settled.", "As the Fermi level rises through the gap, the defect's charge seems to go from +4 to +2, then 0, then −2, then −4. (+4/+2) isn't settled, and came out 0.40 eV above the valence-band top and 0.91 eV below the conduction-band bottom. It takes more than one electron at once (negative U), and there the charge +3 lies 0.23 eV higher. (+2/0) lies 0.51 eV above the valence-band top and 0.80 eV below the conduction-band bottom. It takes more than one electron at once (negative U), and there the charge +1 lies 0.42 eV higher. (0/−2) lies 0.90 eV above the valence-band top and 0.41 eV below the conduction-band bottom. It takes more than one electron at once (negative U), and there the charge −1 lies 0.36 eV higher. (−2/−4) isn't settled, and came out 1.30 eV above the valence-band top and 0.01 eV below the conduction-band bottom. It takes more than one electron at once (negative U), and there the charge −3 lies 0.82 eV higher.", "Counting from the valence-band top, the study from r²SCAN+rVV10's energies, in the same gap, has (+4/+2) at 0.27 eV; (+2/0) at 0.35 eV; (0/−2) at 0.74 eV. Not all of that study's levels are settled.", "At a charge of −4, its 6 nearest S (at first 2.45 Å away) move about 0.15 Å outwards. At a charge of −2, its 6 nearest S (at first 2.45 Å away) move by up to 0.3 Å outwards and 0.6 Å inwards, and two S have formed a bond of 2.08 Å. At a charge of 0, one S atom nearby moves 2.0 Å, into the empty site, and then has 2 S at 2.10 to 2.15 Å. At a charge of +2, one S atom nearby moves 2.1 Å, into the empty site, and then has 2 S at 2.09 Å, and 5 atoms have between them formed 3 S–S bonds of 2.08 to 2.13 Å. At a charge of +4, one S atom nearby moves 2.9 Å, into the empty site, and then has 2 S at 2.04 Å, and 5 atoms have between them formed 3 S–S bonds of 2.03 to 2.10 Å.", "At a charge of −2 or above, the vacancy's holes can bond the anions around it in many ways. So further starting structures brought those anions together, or moved one towards the empty site. The most promising new structures, if any, were also relaxed in r²SCAN+rVV10, and count where it finds them clearly lower. A still lower one isn't ruled out. That near the conduction-band bottom, and at so high a charge, (−2/−4) may not lie in the gap at all, given the error of the correction for the cell's size. Not every starting structure settled in the search for a distortion that traps a hole at a charge of −4, so a lower state at a charge of −3 may have been missed.", "The remaining notes are on the crystal's structure and ground state.", "At its size, the gap in r²SCAN+rVV10 is typically 20 to 40% too narrow, by our tests, and can be under half the real one."], "on_the_method": {"known_error": "This sort of defect wasn't checked systematically, but donors' levels deeper than 0.1 eV were 0.3 eV from measured ones on average, and anion vacancies' 0.5 eV."}}, "run_times": {"this_property": ["Our DFT code, r²SCAN single point, 2 runs (9 atoms): 7 s (60 k-points) and 16 s (225 k-points) on 4 vCPUs (AMD EPYC).", "Our DFT code, r²SCAN single point with band energies (9 atoms, 120 k-points, bands at 206 k-points): 10 s on 16 vCPUs (AMD EPYC).", "Our DFT code, r²SCAN single point with band energies (9 atoms, 120 k-points, bands at 52 k-points): 15 s on 4 vCPUs (AMD EPYC).", "Our DFT code, HSE06 single point with band energies (9 atoms, 96 k-points, bands at 8 k-points): 60 min on 16 vCPUs (AMD EPYC).", "Our DFT code, r²SCAN single point with band energies (9 atoms, 135 k-points, bands at 4 k-points): 9 s on 4 vCPUs (AMD EPYC).", "Our DFT code, r²SCAN DFPT Γ-point phonons, permittivity and Born charges with their ground state (9 atoms, 225 k-points, further k-points of its own for the field's response): 67 s on 16 vCPUs (AMD EPYC).", "Our DFT code, r²SCAN DFPT Γ-point phonons with their ground state (9 atoms, 960 k-points): 1.7 min on 16 vCPUs (AMD EPYC).", "pydefect, finite-size charge corrections, 52 runs: 2 to 5 s each on 4 vCPUs, summing to 2.5 min.", "Its runs, timed or not, include those on the perfect crystal, and the semilocal search for the defect's structures."]}}